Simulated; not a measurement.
{"formula": "V3O5F", "space_group": "P2/m", "property": "refractive index and optical absorption", "method": {"name": "r²SCAN+U by independent particles, moved to HSE06's gap, without excitons, local fields, phonons or spin–orbit coupling", "program": "dft", "known_error": "We have no test on magnets, and in our tests on 54 other crystals with direct gaps over 1.2 eV, it missed the refractive index measured below the gap by 3% on average."}, "notes": ["HSE06 can hold up moments and open a false gap in a compound that is really a metal, as many with one d electron or a mixed valence are.", "The onsets share the error of HSE06's gap. In our tests on seven magnetic oxides of Ti or V, HSE06's gap was 0.9 to 2.2 eV wider than the measured one.", "Coordinates of k are in the reciprocal axes of the conventional cell.", "The remaining notes are on the crystal's structure and ground state.", "In our tests on oxides, the gap in r²SCAN with a U missed measured ones by 0.5 eV on average, and was about as often too wide as too narrow.", "r²SCAN+U can choose the wrong magnetic order, or give one to a crystal that really has none."], "caution": "Some of these results are doubtful; see the notes after them.", "values": {"refractive_index_at_long_wavelengths": 2.88, "electronic_permittivity": 8.31, "refractive_index_at_589_nm": 2.64, "refractive_index_at_589_nm_by_polarisation": {"at 44° from c": 2.56, "at 41° from a": 2.85, "along b": 3.13}, "birefringence_at_long_wavelengths": 0.617, "birefringence_at_589_nm": 0.569, "abbe_number": null, "onset_of_direct_absorption_at_1_per_μm_eV": 1.59, "onset_above_band_gap_eV": 0.25, "onset_of_direct_absorption_at_10_per_μm_eV": 1.65, "direct_absorption_at_589_nm_per_μm": 39, "efficiency_of_an_ideal_solar_cell_0.5_μm_thick_by_direct_absorption_percent": 24.6}, "structure": {"cell": {"a": 4.54, "b": 2.977, "c": 13.651, "beta": 92.82}, "sites": [["V", "1a", 0, 0, 0], ["V", "1h", 0.5, 0.5, 0.5], ["V", "2m", 0.0229, 0, 0.6576], ["V", "2n", 0.4668, 0.5, 0.8437], ["O", "2m", 0.2946, 0, 0.4308], ["O", "2m", 0.2982, 0, 0.7656], ["O", "2m", 0.3001, 0, 0.1059], ["O", "2n", 0.2006, 0.5, 0.6003], ["O", "2n", 0.2072, 0.5, 0.9339], ["F", "2n", 0.1932, 0.5, 0.2691]], "relaxed_in": "r²SCAN+U (U = 1 eV on V)", "starting_structure": "a calculated one from the Alexandria database"}, "ground_state": {"method": "r²SCAN+U", "program": "dft", "energy_above_hull_meV_per_atom": 0, "magnetic_order": "ferromagnetic"}, "notes_on_the_results": {"notes": ["Every transition is moved up by 1.02 eV, which makes the least direct gap 1.59 eV, as in HSE06. The band gap in HSE06 is 1.34 eV, and without phonons nothing is absorbed between the two.", "The transition across r²SCAN+U's least direct gap, at a point near k = (0.34, 0.5, 0.17), is weak: its Kane energy 2|p|²/m is 0.10 eV, as a mean over polarisations. No transition at that point up to 3.0 eV higher has a mean Kane energy of 1 eV. But absorption is strong just above that gap, so the transition across the least direct gap doesn't describe the edge.", "The polarisations' onsets lie close together: their spread, from where one reaches 1 per μm to where all do, is 0.03 eV.", "Up to 9 eV, the mean ε₂, smoothed by 0.1 eV, has peaks of 12 at 1.9 eV and 6.2 at 5.6 eV.", "Light of 589 nm lies above the direct gap, so the index there is the real part of a complex one, which we haven't tested and which can change fast with the wavelength. The mean index doesn't rise from 656 nm to 486, where it is 3.61 and 2.16, so it has no Abbe number.", "Sunlight (AM1.5G) offers 34.9 mA/cm² above the band gap of 1.34 eV, of which a film 500 nm thick on a mirror, with no reflection at its front, absorbs 25.7 by direct transitions. With only the radiative loss of a perfect absorber with that gap, a film's efficiency would be 24.6%. That is as uncertain as the absorption near the edge.", "The shift exceeds the gap that it corrects, so the strength of the absorption near the edge is uncertain. Where that absorption is strong, the index is uncertain too, even at long wavelengths. In a magnet one shift for all transitions is crude, and those within an ion's own shell, which colour many such crystals, are missing."]}, "run_times": {"this_property": ["HSE06 single point with band energies (18 atoms, 50 k-points, bands at 12 k-points, spin-polarised): 69 s on 16 vCPUs (AMD EPYC).", "r²SCAN+U single point with independent-particle optics (18 atoms, 192 k-points, 96-point k-mesh for the optics, 155 bands, k·p interpolation between the k-points, spin-polarised): 40 s on 16 vCPUs (AMD EPYC).", "r²SCAN+U single point with independent-particle optics (18 atoms, 192 k-points, 1 k-point for the optics, 53 empty bands, spin-polarised): 62 s on 16 vCPUs (AMD EPYC).", "Together these used 46 vCPU-minutes."]}}